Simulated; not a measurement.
{"formula": "Sr2NiAuSn4", "space_group": "Amm2", "property": "orbital make-up of the electronic states", "method": {"name": "r²SCAN, with Löwdin's projections of the states", "program": "our DFT code", "known_error": "In our tests on 61 crystals, our DFT code and VASP agreed within 0.05 eV on a centre and 1 point on a share nine times in ten, but another choice of orbitals often changes a share by 10 to 60% of itself, and typically moves a centre by 0.1 eV, or by 0.3 for an early metal's d and 0.7 for a metal's p."}, "notes": ["Our DFT code projects the states on free atoms' orbitals, made orthogonal by Löwdin's method, and our own script averages over energy, so counts and shares are approximate.", "A shell's centre is the mean energy of the middle 80% of its filled states, over all its element's atoms, and its marks are the means around their 10% and 90% points. Its count includes its share of the bonds, so a formally empty shell has one too.", "Energies are from the Fermi level, and states are counted down to −12 eV, or −17 for Sn 5s and Sn 5p. A shell may have gaps between its marks, so its centre is a mean and needn't be a level. Weight in a distant band can pull a mark far out, and the centre too.", "Densities of states are of both spins, and are converged to about 5%, except beside narrow peaks and in dips. Those at the Fermi level are averaged over about 0.1 eV, so beside a steep edge they take in its tail.", "The rest of the states lies in shells that aren't named, such as most elements' outer s, or in no orbital, as between the atoms. Most metals' empty p shells aren't projected on, so their neighbours' counts and shares take in part of that weight.", "The empty d shell of Sr is projected on for the shares, and not for the counts.", "The d shell of Sr is wide enough to take in part of the neighbours' states, so its weight at the Fermi level can be too high.", "These states are calculated without spin–orbit coupling, which would split Au 5d and Sn 5p."], "values": {"filled_shells": {"Ni 3d": {"electrons_per_atom": 9.0, "centre_eV": -1.78, "lower_mark_eV": -2.8, "upper_mark_eV": -0.8}, "Au 5d": {"electrons_per_atom": 9.7, "centre_eV": -5.1, "lower_mark_eV": -6.1, "upper_mark_eV": -3.9}, "Sn 5s": {"electrons_per_atom": 1.5, "centre_eV": -7.51, "lower_mark_eV": -9.7, "upper_mark_eV": -2.9}, "Sn 5p": {"electrons_per_atom": 3.1, "centre_eV": -2.74, "lower_mark_eV": -6.6, "upper_mark_eV": -0.6}}, "states_at_the_fermi_level_per_eV_per_atom": 0.37, "mean_states_per_eV_per_atom_in_ranges_from_the_fermi_level": {"−1.5 to 0 eV": 0.65, "−0.3 to 0 eV": 0.42, "0 to 0.3 eV": 0.35, "0 to 1.5 eV": 0.32}, "shares_at_the_fermi_level_percent": {"Sn 5p": 46, "Sr 4d": 20, "Ni 3d": 16, "Sn 5s": 8, "Au 5d": 4, "the rest": 7}, "states_at_the_fermi_level_per_eV_per_atom_of_its_element": {"Sr 4d": 0.3, "Ni 3d": 0.47, "Au 5d": 0.11, "Sn 5s": 0.056, "Sn 5p": 0.34}}, "structure": {"cell": {"a": 4.563, "b": 4.648, "c": 19.539}, "sites": [["Sr", "2a", 0, 0, 0], ["Sr", "2b", 0.5, 0, 0.2177], ["Ni", "2a", 0, 0, 0.791], ["Au", "2b", 0.5, 0, 0.438], ["Sn", "2a", 0, 0, 0.3531], ["Sn", "2a", 0, 0, 0.6614], ["Sn", "2b", 0.5, 0, 0.575], ["Sn", "2b", 0.5, 0, 0.8531]], "relaxed_in": "r²SCAN", "starting_structure": "a calculated one from the Open Quantum Materials Database"}, "ground_state": {"method": "r²SCAN", "program": "our DFT code", "energy_above_hull_meV_per_atom": 15, "magnetic_order": "none"}, "notes_on_the_results": {"notes": ["Within 1.5 eV of the Fermi level the density of states, per eV and atom and averaged over about 0.1 eV, is highest (1.06) at −1.40 eV. It stays above half of that from −2.83 to −0.43 eV, which reaches beyond those 1.5 eV. Within 1.5 eV of the Fermi level it is lowest (0.23) at +1.10 eV."]}, "run_times": {"this_property": ["Our DFT code, r²SCAN single point with density of states, 2 runs (8 atoms, 8×8×8 k-mesh, 15×15×15 k-mesh for the density of states): 81 s each on 16 vCPUs (AMD EPYC).", "Of these, the runs added for the analysis of the shells (methods run: r²SCAN) used 22 vCPU-minutes.", "Of these, the runs added for the analysis of the Fermi level (methods run: r²SCAN) used 22 vCPU-minutes.", "A calculation may also rest on runs that weren't added for it."]}}